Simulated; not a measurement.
{"formula": "C11H23N3OS2", "space_group": "P-1", "property": "orbital make-up of the electronic states", "method": {"name": "r²SCAN+rVV10, with Löwdin's projections of the states", "program": "our DFT code", "known_error": "In our tests on 61 crystals, our DFT code and VASP agreed within 0.05 eV on a centre and 1 point on a share nine times in ten, but another choice of orbitals often changes a share by 10 to 60% of itself, and typically moves a centre by 0.1 eV, or by 0.3 for an early metal's d and 0.7 for a metal's p."}, "notes": ["Our DFT code projects the states on free atoms' orbitals, made orthogonal by Löwdin's method, and our own script averages over energy, so counts and shares are approximate.", "A shell's centre is the mean energy of the middle 80% of its filled states, over all its element's atoms, and its marks are the means around their 10% and 90% points. Its count includes its share of the bonds, so a formally empty shell has one too.", "Energies are from the valence-band top, and states are counted down to −12 eV. A shell may have gaps between its marks, so its centre is a mean and needn't be a level. Weight in a distant band can pull a mark far out, and the centre too.", "The shares of the highest filled and the lowest empty state are means over any states that are degenerate with them. Those within 0.3 eV can differ, since a flatter band nearby can outweigh that state.", "The rest of the states lies in shells that aren't named, such as most elements' outer s, or in no orbital, as between the atoms.", "The remaining notes are on the crystal's structure and ground state.", "In a crystal of molecules, the gap in r²SCAN+rVV10 was typically 35 to 45% narrower than by G₀W₀ in our tests."], "caution": "Some of these results are doubtful; see the notes after them.", "structure": {"cell": {"a": 7.664, "b": 9.414, "c": 9.45, "alpha": 85.45, "beta": 77.4, "gamma": 85.66}, "sites": [["C", "2i", 0.0053, 0.1997, 0.1767], ["C", "2i", 0.1267, 0.6685, 0.7946], ["C", "2i", 0.1819, 0.9149, 0.6076], ["C", "2i", 0.2358, 0.9451, 0.8499], ["C", "2i", 0.243, 0.7549, 0.2402], ["C", "2i", 0.2451, 0.4418, 0.4258], ["C", "2i", 0.2942, 0.4926, 0.2665], ["C", "2i", 0.3259, 0.7899, 0.6], ["C", "2i", 0.349, 0.3514, 0.9122], ["C", "2i", 0.3539, 0.8047, 0.8446], ["C", "2i", 0.4543, 0.3539, 0.7561], ["H", "2i", 0.0101, 0.0207, 0.772], ["H", "2i", 0.0558, 0.1873, 0.061], ["H", "2i", 0.0928, 0.6054, 0.7133], ["H", "2i", 0.0754, 0.8946, 0.5533], ["H", "2i", 0.1163, 0.1997, 0.2316], ["H", "2i", 0.1199, 0.6009, 0.8948], ["H", "2i", 0.1217, 0.282, 0.5361], ["H", "2i", 0.1384, 0.5145, 0.4824], ["H", "2i", 0.1676, 0.9663, 0.9607], ["H", "2i", 0.1793, 0.4903, 0.2165], ["H", "2i", 0.2058, 0.356, 0.9139], ["H", "2i", 0.2364, 0.017, 0.5642], ["H", "2i", 0.3094, 0.7172, 0.5203], ["H", "2i", 0.3116, 0.0367, 0.8009], ["H", "2i", 0.3323, 0.7482, 0.9518], ["H", "2i", 0.3624, 0.4457, 0.4745], ["H", "2i", 0.3762, 0.4439, 0.9651], ["H", "2i", 0.4046, 0.4233, 0.2113], ["H", "2i", 0.3842, 0.2541, 0.9732], ["H", "2i", 0.4115, 0.449, 0.6957], ["H", "2i", 0.4345, 0.2591, 0.7036], ["H", "2i", 0.4608, 0.8284, 0.5678], ["H", "2i", 0.495, 0.8278, 0.8111], ["O", "2i", 0.1887, 0.3008, 0.4361], ["N", "2i", 0.0964, 0.9288, 0.7646], ["N", "2i", 0.311, 0.7111, 0.7419], ["N", "2i", 0.3536, 0.6377, 0.2513], ["S", "2i", 0.0216, 0.7336, 0.2347], ["S", "2i", 0.3201, 0.9214, 0.2276]], "relaxed_in": "r²SCAN+rVV10", "starting_structure": "a measured one from the Crystallography Open Database"}, "values": {"filled_shells": {"C 2p": {"electrons_per_atom": 2.8, "centre_eV": -5.97, "lower_mark_eV": -9.1, "upper_mark_eV": -3.6}, "H 1s": {"electrons_per_atom": 0.6, "centre_eV": -6.0, "lower_mark_eV": -9.8, "upper_mark_eV": -3.5}, "O 2p": {"electrons_per_atom": 4.7, "centre_eV": -4.55, "lower_mark_eV": -8.8, "upper_mark_eV": -1.9}, "N 2p": {"electrons_per_atom": 3.0, "centre_eV": -5.71, "lower_mark_eV": -10.2, "upper_mark_eV": -1.0}, "S 3p": {"electrons_per_atom": 4.5, "centre_eV": -1.58, "lower_mark_eV": -5.3, "upper_mark_eV": 0.0}}, "shares_within_0.3_eV_of_the_valence_band_top_percent": {"S 3p": 94, "C 2p": 3, "H 1s": 1, "N 2p": 1, "the rest": 2}, "shares_within_0.3_eV_of_the_conduction_band_bottom_percent": {"C 2p": 45, "S 3p": 22, "N 2p": 15, "H 1s": 5, "O 2p": 1, "the rest": 11}, "shares_of_the_highest_filled_state_percent": {"S 3p": 94, "C 2p": 3, "H 1s": 1, "N 2p": 1, "the rest": 2}, "shares_of_the_lowest_empty_state_percent": {"C 2p": 44, "S 3p": 21, "N 2p": 14, "H 1s": 6, "O 2p": 1, "the rest": 13}}, "ground_state": {"method": "r²SCAN+rVV10", "program": "our DFT code", "energy_above_hull_meV_per_atom": 150, "magnetic_order": "none"}, "notes_on_the_results": {"notes": ["What a shell has below the lowest energy that is counted, as in the 2s bands of N, O and F, is left out, so its count can be short. That limit may run through a band here, so the marks and centres of N 2p may depend on it."]}, "run_times": {"this_property": ["Our DFT code, r²SCAN+rVV10 single point with density of states (80 atoms, 36 k-points, 288-point k-mesh for the density of states): 3.1 min on 16 vCPUs (Intel Xeon)."]}}